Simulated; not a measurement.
{"formula": "Tm2Mo2C3", "space_group": "C2/m", "property": "plasma frequency and Fermi velocity", "method": {"name": "r²SCAN", "program": "Our DFT code and BoltzTraP2 26.3.1", "known_error": "In our tests on 28 metals, its plasma frequencies missed the measured ones by 13% in the median and were mostly too high, most of all in the magnets Fe and FeSn, at 1.7 and 2.6 times the measured."}, "notes": ["BoltzTraP2 interpolated the bands from 1527 irreducible k-points. The sums over the Fermi surface are at 300 K, without spin–orbit coupling. The plasma frequency is Drude's, unscreened. All electrons are taken to have one mean free path λ, which isn't calculated. Correlations that make electrons heavier are left out.", "The remaining notes are on the crystal's structure and ground state.", "Tm is calculated as trivalent, with its 4f electrons held in the core, so their moment and levels are left out. Its PAW file is pslibrary's, regenerated with an added f projector that was set by agreement with VASP."], "caution": "The crystal's structure or ground state is in some doubt; see the notes after the results.", "structure": {"cell": {"a": 11.228, "b": 3.349, "c": 5.617, "beta": 108.56}, "sites": [["Tm", "4i", 0.385, 0, 0.6814], ["Mo", "4i", 0.1488, 0, 0.8706], ["C", "2a", 0, 0, 0], ["C", "4i", 0.2708, 0, 0.2456]], "relaxed_in": "r²SCAN", "starting_structure": "a calculated one from the Materials Project"}, "values": {"plasma_frequency_eV": 2.71, "rms_fermi_velocity_1e5_m_per_s": 3.43, "resistivity_times_mean_free_path_1e-16_ohm_m2": 25.9, "lowest_plasma_frequency_eV": 2.06, "highest_plasma_frequency_eV": 3.33, "resistivity_times_mean_free_path_along_best_axis_1e-16_ohm_m2": 17.0, "resistivity_times_mean_free_path_along_worst_axis_1e-16_ohm_m2": 47.4}, "ground_state": {"method": "r²SCAN", "program": "our DFT code", "energy_above_hull_meV_per_atom": 38, "magnetic_order_without_4f_moments": "none"}, "notes_on_the_results": {"notes": ["The plasma frequency is 3.33 eV at 15° from [10−1], 2.60 along b and 2.06 at 24° from [101], with a root mean square of 2.71. On their own k-mesh, these sums have 0.34 states per eV and atom at the Fermi level.", "The resistivity times λ is 17.0 × 10⁻¹⁶ Ω m² at 11° from [10−1], 27.6 along b and 47.4 at 27° from [101], with a harmonic mean of 25.9.", "The remaining notes are on the crystal's structure and ground state.", "The crystal lies 38 meV per atom above another structure of this formula, one from the Materials Project in space group C2/m too but with its atoms arranged differently."]}, "run_times": {"this_property": ["Our DFT code, r²SCAN single point with band energies, 5 runs (7 atoms, 432 k-points): from 7 s (bands at 218 k-points) to 18 s (bands at 1,527 k-points) on 16 vCPUs (AMD EPYC), summing to 54 s.", "BoltzTraP2, band interpolation and Boltzmann transport, 3 runs (7 atoms, 4 bands): from 4 s (218 irreducible k-points) to 14 s (1,527 irreducible k-points) on 4 vCPUs (AMD EPYC), summing to 23 s.", "Together these used 16 vCPU-minutes."]}}